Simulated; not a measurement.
{"formula": "C14H12BrN5O2", "space_group": "P-1", "property": "spin–orbit splittings at the band edges", "method": {"name": "r²SCAN with spin–orbit coupling", "program": "dft", "known_error": "In our tests on 11 semiconductors with no atom heavier than tellurium, r²SCAN's split-off energies were typically 5% under the measured ones (in Carrier and Wei, arXiv:cond-mat/0403409), while its gaps are usually too narrow, and its spin splittings have had only one test against measurement (Sakano et al., arXiv:1205.3005)."}, "notes": ["The bands, and so the gap, were made self-consistent with spin–orbit coupling, with no atom moved.", "The crystal has an inversion, which with time reversal keeps every level twofold, so no band's spins are split.", "Coordinates of k are in the reciprocal axes of the conventional cell.", "The remaining notes are on the crystal's structure and ground state.", "In a crystal of molecules, the gap in r²SCAN+rVV10 was typically 35 to 45% narrower than by G₀W₀ in our tests."], "structure": {"cell": {"a": 7.315, "b": 8.801, "c": 11.059, "alpha": 77.93, "beta": 87.82, "gamma": 81.77}, "sites": [["C", "2i", 0.0259, 0.3115, 0.3847], ["C", "2i", 0.0321, 0.806, 0.3952], ["C", "2i", 0.0388, 0.013, 0.2058], ["C", "2i", 0.0723, 0.7859, 0.5201], ["C", "2i", 0.1075, 0.2693, 0.6389], ["C", "2i", 0.1345, 0.9047, 0.2997], ["C", "2i", 0.1489, 0.2658, 0.7624], ["C", "2i", 0.2048, 0.8641, 0.5616], ["C", "2i", 0.2144, 0.363, 0.5488], ["C", "2i", 0.2697, 0.4785, 0.3314], ["C", "2i", 0.3157, 0.0871, 0.1126], ["C", "2i", 0.3274, 0.893, 0.2995], ["C", "2i", 0.4174, 0.9848, 0.2054], ["C", "2i", 0.4079, 0.3827, 0.2605], ["H", "2i", 0.0546, 0.1789, 0.0497], ["H", "2i", 0.11, 0.9626, 0.8002], ["H", "2i", 0.1711, 0.5557, 0.267], ["H", "2i", 0.3423, 0.5458, 0.3813], ["H", "2i", 0.3414, 0.352, 0.1844], ["H", "2i", 0.3506, 0.5863, 0.8422], ["H", "2i", 0.3763, 0.1612, 0.0357], ["H", "2i", 0.3797, 0.4859, 0.7256], ["H", "2i", 0.4071, 0.8101, 0.3714], ["H", "2i", 0.4341, 0.0218, 0.7972], ["H", "2i", 0.474, 0.2763, 0.3206], ["H", "2i", 0.4962, 0.5751, 0.143], ["O", "2i", 0.0081, 0.6645, 0.7261], ["O", "2i", 0.3405, 0.4288, 0.5775], ["N", "2i", 0.1312, 0.099, 0.1169], ["N", "2i", 0.1681, 0.3794, 0.4254], ["N", "2i", 0.1872, 0.2676, 0.8629], ["N", "2i", 0.3123, 0.9294, 0.5968], ["N", "2i", 0.4452, 0.5223, 0.7936], ["Br", "2i", 0.2837, 0.7337, 1]], "relaxed_in": "r²SCAN+rVV10", "starting_structure": "a measured one from the Crystallography Open Database"}, "values": {"r²SCAN_gap_without_the_coupling_eV": 2.31, "r²SCAN_gap_with_the_coupling_eV": 2.31, "valence_top_at": "zone-boundary point k = (0.5, 0, 0.5)", "conduction_bottom_at": "zone-boundary point k = (0.5, 0, 0)", "valence_spin_splitting_meV": 0, "valence_spin_splitting_coefficient_α_eV_Å": 0, "conduction_spin_splitting_meV": 0, "conduction_spin_splitting_coefficient_α_eV_Å": 0}, "ground_state": {"method": "r²SCAN+rVV10", "program": "dft", "energy_above_hull_meV_per_atom": 229, "magnetic_order": "none"}, "notes_on_the_results": {"notes": ["Without the coupling, neither edge is a threefold level that lies clear of the other bands, so no split-off energy is given."]}, "run_times": {"this_property": ["r²SCAN single point, 2 runs (68 atoms): 15 s (18 k-points) and 32 s (60 k-points) on 16 vCPUs (Intel Xeon).", "r²SCAN single point with band energies, 2 runs (68 atoms, 18 k-points): 30 s (bands at 45 k-points) and 39 s (bands at 96 k-points) on 16 vCPUs (Intel Xeon).", "r²SCAN+SOC single point with band energies (68 atoms, 18 k-points, with a search for the band edges over many further k-points): 40 s on 16 vCPUs (Intel Xeon).", "Together these used 42 vCPU-minutes."]}}